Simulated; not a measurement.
{"formula": "CeO2", "space_group": "Fm-3m", "property": "the optical frequencies, with the atoms that move in each", "method": {"name": "lattice dynamics at Γ, starting from the crystal as relaxed in rev-vdW-DF2", "program": "VASP 6.6.1", "run_in": "rev-vdW-DF2", "as_run": ["VASP calculated the vibrations at Γ from displacements in rev-vdW-DF2, for the relaxed crystal."], "in_general": "The harmonic frequencies at the zone centre of the primitive cell are calculated in the ground state's own method and magnetic order, for a metal or an insulator. They leave out the longitudinal shift, anharmonicity and the rest of the zone, so they can't show that a crystal is stable. Against 15 or more crystals' measurements, r²SCAN's and HSE06's highest frequency was typically 2 or 3% off, more if soft. Our DFT code gives the force constants, or VASP the forces on displaced atoms, from which our own scripts take them. The scripts impose the crystal's symmetry and the acoustic sum rule, and find the modes."}, "notes": ["VASP calculated the vibrations at Γ from displacements in rev-vdW-DF2, for the relaxed crystal."], "values": {"lowest_optical_vibration_at_Γ_in_cm⁻¹": 274, "highest_vibration_at_Γ_without_the_longitudinal_shift_in_cm⁻¹": 429}, "structure": {"cell": {"a": 5.443}, "sites": [["Ce", "4a", 0, 0, 0], ["O", "8c", 0.25, 0.25, 0.25]], "relaxed_in": "rev-vdW-DF2", "starting_structure": "a measured one from the Crystallography Open Database"}, "notes_on_the_results": {"notes": ["Optical vibrations at Γ in cm⁻¹, each with the element that has the largest share of its kinetic energy: 274 (×3, 81% O), 429 (×3, 100% O). In a polar crystal these are the transverse frequencies.", "Each element's frequency in cm⁻¹, if one of its atoms moved in every primitive cell, all in step, with the other atoms held, as a root mean square over sites and directions: Ce 118 and O 350. That leaves out the forces between an atom and its own copies, the nearest 3.8 Å away, so an atom that moved alone could be far faster. The root mean square of all the frequencies at Γ, with the three acoustic ones as zero, is 294 cm⁻¹."]}, "run_times": {"this_calculation": ["VASP, rev-vdW-DF2 forces in one displaced cell for Γ phonons, 2 runs (3 atoms, 7×7×7 k-mesh): 45 to 53 s each on 16 vCPUs."]}}